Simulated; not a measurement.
{"formula": "Hf2FeNiBi2", "space_group": "I-42d", "property": "magnetic ground state among collinear orders", "method": {"name": "r²SCAN", "program": "dft", "known_error": "On insulators without a U in our tests, it told rightly whether a magnet has a net moment or is an antiferromagnet in 124 of 135, missed measured ordered moments by 0.4 μB on average, and gave an order to 9 of 22 that really have none. Its competing phases and elements may have used any of our builds. Put on one zero, their energies agreed within 0.13 meV per atom in nine of ten, but about one magnetic run in fifty ended in another state."}, "notes": ["The values leave out spin–orbit coupling.", "r²SCAN puts the magnetic metals Cr, Fe and Co too low in energy beside many of their compounds, so one that has been made can seem unstable, most of all where that element is among its competing phases."], "caution": "Some of these results are doubtful; see the notes after them.", "values": {"magnetic_order": "none", "kind_of_order_is_decided_in_this_method": true, "net_moment_μB_per_formula_unit": 0.0}, "structure": {"cell": {"a": 6.181, "c": 12.339}, "sites": [["Hf", "8d", 0.2431, 0.25, 0.125], ["Fe", "4a", 0, 0, 0], ["Ni", "4b", 0, 0, 0.5], ["Bi", "8d", 0.7517, 0.25, 0.125]], "relaxed_in": "r²SCAN", "starting_structure": "a calculated one from the Open Quantum Materials Database"}, "ground_state": {"method": "r²SCAN", "program": "dft", "energy_above_hull_meV_per_atom": 69}, "notes_on_the_results": {"notes": ["No moments survive from a start with parallel spins.", "Spin–orbit coupling narrows the gap in r²SCAN little, if at all. In our tests on such compounds of Pb, Bi or Po, that gap was typically 20 to 30% narrower than HSE06's, which may itself be too wide."]}}